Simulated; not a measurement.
{"formula": "RbAgMnCl6", "space_group": "C2", "property": "effective masses", "method": {"name": "r²SCAN+U+rVV10 without spin–orbit coupling or phonons, as the bare bands' conductivity masses, averaged over each edge's carriers at 300 K", "program": "The DFT code and BoltzTraP2 26.3.1"}, "notes": ["A carrier's mass is the harmonic mean over directions.", "The distance to the next band is the least at one k-point, among the states within 0.1 eV of the edge.", "The moments are held in their order, which a real crystal may have lost at 300 K. Another order, even of nearly the same energy, can halve or double a heavy mass.", "Values are capped at 50 mₑ. A heavier mass is only rough, and the interpolation's noise can make it far too light.", "The magnetic cell is 4 times as large as the crystal's primitive cell. That folds the bands, so the next band can be the same one, brought from another wavevector.", "These masses can depend strongly on the U, and with the same U two codes differed by a quarter in one of our tests. Real carriers in such a crystal may hop as small polarons, which are left out.", "The remaining notes are on the crystal's structure and ground state.", "r²SCAN+U+rVV10 can choose the wrong magnetic order, or give one to a crystal that really has none.", "With a U, an order of the d orbitals can distort a crystal far more than it really does."], "caution": "Some of these results are doubtful; see the notes after them.", "values": {"electron_mass_mₑ": 16, "electron_masses_by_direction_mₑ": {"along b": 7.2, "at 5° from the normal to the bc plane": 29, "at 5° from c": "over 50"}, "electron_density_of_states_mass_mₑ": 9.5, "effective_density_of_conduction_states_at_300_K_per_cm3": 7.3e+20, "distance_to_the_next_conduction_band_of_its_spin_eV": 0.0, "hole_mass_mₑ": 33, "hole_masses_by_direction_mₑ": {"along b": 20, "at 16° from [101]": 28, "at 16° from [10−1]": "over 50"}, "hole_density_of_states_mass_mₑ": 13, "effective_density_of_valence_states_at_300_K_per_cm3": 1.2e+21, "distance_to_the_next_valence_band_of_its_spin_eV": 0.0}, "structure": {"cell": {"a": 7.01, "b": 10.61, "c": 7.094, "beta": 95.81}, "sites": [["Rb", "2a", 0, 0, 0], ["Ag", "2b", 0, 0.6865, 0.5], ["Mn", "2b", 0, 0.3426, 0.5], ["Cl", "4c", 0.1205, 0.5056, 0.7017], ["Cl", "4c", 0.1513, 0.2004, 0.7034], ["Cl", "4c", 0.1941, 0.839, 0.6887]], "relaxed_in": "r²SCAN+U+rVV10 (U = 1.7 eV on Mn)", "starting_structure": "a calculated one from the Alexandria database"}, "ground_state": {"method": "r²SCAN+U+rVV10", "program": "dft", "energy_above_hull_meV_per_atom": 67, "magnetic_order": "antiferromagnetic", "kind_of_order_is_decided_in_this_method": false}, "notes_on_the_results": {"notes": ["Electrons: 7.23 mₑ along b, 29.0 at 5° from the normal to the bc plane and 98 at 5° from c, with a harmonic mean of 16.4. Their density-of-states mass, with all bands and valleys, is 9.49 mₑ. At the edge's own wavevector, the next band of its spin lies 0.02 eV higher. Among the states within 0.1 eV of the edge, that vertical distance falls to zero.", "Holes: 20.2 mₑ along b, 28.1 at 16° from [101] and 160 at 16° from [10−1], with a harmonic mean of 32.8. Their density-of-states mass, with all bands and valleys, is 13.3 mₑ. At the edge's own wavevector, the next band of its spin lies 0.05 eV lower. Among the states within 0.1 eV of the edge, that vertical distance falls to zero.", "The gap of these bands, 0.66 eV, is well under HSE06's, 1.64, but HSE06 can overstate the gaps of such compounds, so either may be the nearer.", "The remaining notes are on the crystal's structure and ground state.", "The crystal's relaxation began in space group P312 with 9 atoms in the primitive cell, and didn't keep that symmetry.", "The magnetic order is undecided, since a start with parallel spins from this structure ends lower.", "Against the structure on which the magnetic orders were first compared, the lowest one's relaxation strains the crystal by up to 8.9% and shifts atoms by up to 0.15 Å.", "Relaxed from the crystal's structure, a start with parallel spins ends as low or lower, so the magnetic order is in doubt.", "The crystal has moments on Ag, which has no U, and in our tests on such compounds the gap in r²SCAN+U+rVV10 was typically a third of HSE06's."], "on_the_method": {"known_error": "We have no test on magnets or on bands as narrow as its electrons' and holes', whose masses depend strongly on the functional and the U, and whose real carriers often hop as small polarons."}}, "run_times": {"this_property": ["r²SCAN+U+rVV10 single point with band energies, 7 runs (36 atoms, 128 k-points, spin-polarised): from 2.9 min (bands at 20 k-points) to 20 min (bands at 160 k-points) on 16 vCPUs (Intel Xeon), summing to 82 min.", "BoltzTraP2, band interpolation and Boltzmann transport (36 atoms, 20 bands, 107 irreducible k-points): 6 s on 4 vCPUs (Intel Xeon).", "Together these used 22 vCPU-hours."]}}